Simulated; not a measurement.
{"formula": "KPuIrO6", "space_group": "C2/m", "property": "band gap", "method": {"name": "HSE06, without phonons or spin–orbit coupling", "program": "dft", "known_error": "In our tests HSE06 left no gap in two magnets that are measured to have one of about 1 eV or more."}, "notes": ["The calculation keeps the crystal's symmetry, so it could miss a gap that needs orbitals or charges to order, or atoms to pair.", "Spin–orbit coupling, which is left out, can open a gap in a partly filled 4d or 5d shell.", "The remaining notes are on the crystal's structure and ground state.", "A partly filled 5f shell has several states in r²SCAN, and a calculation can end in one that is up to 0.1 eV per atom above the lowest, with another gap and another ranking of the magnetic orders. An order of the 5f electrons can distort a crystal far more here than it really does: in our tests it strained a cubic one by 3.5%.", "r²SCAN puts the filled 5f levels of plutonium too high and the empty ones too low, which can close a gap, and then makes its magnetic order unreliable.", "Without a U, r²SCAN can turn an insulating oxide or halide with moments into a metal.", "The magnetic orders were compared without spin–orbit coupling, which is strong on Ir, and can change which is lowest.", "r²SCAN can give a metal moments that are too large, or that the real one lacks, and can choose the wrong order."], "caution": "The crystal's structure or ground state is in some doubt; see the notes after the results.", "structure": {"cell": {"a": 12.971, "b": 7.155, "c": 7.782, "beta": 126.4}, "sites": [["K", "4i", 0.4182, 0, 0.6594], ["Pu", "2a", 0, 0, 0], ["Pu", "2c", 0, 0, 0.5], ["Ir", "4e", 0.25, 0.25, 0], ["O", "4i", 0.0755, 0, 0.3441], ["O", "4i", 0.305, 0, 0.0496], ["O", "8j", 0.121, 0.2029, 0.0518], ["O", "8j", 0.1234, 0.2083, 0.693]], "relaxed_in": "r²SCAN", "starting_structure": "a calculated one from the Alexandria database"}, "values": {"band_gap_eV": 0.0}, "ground_state": {"method": "r²SCAN", "program": "dft", "energy_above_hull_meV_per_atom": 104, "band_gap_eV": 0.0, "band_gap_with_spin_orbit_eV": 0.0, "magnetic_order": "ferrimagnetic"}, "notes_on_the_results": {"notes": ["Neither spin has a gap at the Fermi level in HSE06.", "The remaining notes are on the crystal's structure and ground state.", "The crystal's relaxation began in space group Imma with 18 atoms in the primitive cell, and didn't keep that symmetry.", "The ground state's moments on plutonium are the spins alone, without the orbital moments that spin–orbit coupling brings. The real moments on plutonium, and their order, may be quite different, or they may vanish."]}, "run_times": {"this_property": ["HSE06 single point with band energies (18 atoms, 60 k-points, bands at 11 k-points, spin-polarised): 49 min on 16 vCPUs (Intel Xeon).", "HSE06 single point with band energies, 3 runs (18 atoms, 60 k-points, bands at 11 k-points, spin-polarised): 10 to 12 min each on 32 vCPUs (Intel Xeon), summing to 32 min.", "PBEsol+U single point, 8 runs (18 atoms, 2×2×2 k-mesh, spin-polarised): 22 s to 2.5 min each on 4 vCPUs (Intel Xeon), summing to 6.0 min.", "PBEsol+U search for the lowest filling of the orbitals (18 atoms, 2×2×2 k-mesh, spin-polarised, light settings): 3.0 min on 4 vCPUs (Intel Xeon).", "Together these used 31 vCPU-hours."]}}